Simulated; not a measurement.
{"formula": "Zr2Al", "space_group": "Cmcm", "property": "orbital make-up of the electronic states", "method": {"name": "r²SCAN, with Löwdin's projections of the states", "program": "our DFT code", "known_error": "In our tests on 61 crystals, our DFT code and VASP agreed within 0.05 eV on a centre and 1 point on a share nine times in ten, but another choice of orbitals often changes a share by 10 to 60% of itself, and typically moves a centre by 0.1 eV, or by 0.3 for an early metal's d and 0.7 for a metal's p."}, "notes": ["Our DFT code projects the states on free atoms' orbitals, made orthogonal by Löwdin's method, and our own script averages over energy, so counts and shares are approximate.", "A shell's centre is the mean energy of the middle 80% of its filled states, over all its element's atoms, and its marks are the means around their 10% and 90% points. Its count includes its share of the bonds, so a formally empty shell has one too.", "Energies are from the Fermi level, and states are counted down to −17 eV. A shell may have gaps between its marks, so its centre is a mean and needn't be a level. Weight in a distant band can pull a mark far out, and the centre too.", "Densities of states are of both spins, and are converged to about 5%, except beside narrow peaks and in dips. Those at the Fermi level are averaged over about 0.1 eV, so beside a steep edge they take in its tail.", "The rest of the states lies in shells that aren't named, such as most elements' outer s, or in no orbital, as between the atoms. Most metals' empty p shells aren't projected on, so their neighbours' counts and shares take in part of that weight."], "caution": "The crystal's structure or ground state is in some doubt; see the notes after the results.", "structure": {"cell": {"a": 4.098, "b": 13.811, "c": 4.382}, "sites": [["Zr", "4c", 0, 0.0781, 0.25], ["Zr", "4c", 0, 0.7564, 0.25], ["Al", "4c", 0, 0.4132, 0.25]], "relaxed_in": "r²SCAN", "starting_structure": "a calculated one from the Alexandria database"}, "values": {"filled_shells": {"Zr 4d": {"electrons_per_atom": 3.1, "centre_eV": -1.55, "lower_mark_eV": -3.8, "upper_mark_eV": -0.3}, "Al 3p": {"electrons_per_atom": 2.3, "centre_eV": -2.27, "lower_mark_eV": -4.6, "upper_mark_eV": -0.6}}, "states_at_the_fermi_level_per_eV_per_atom": 0.82, "mean_states_per_eV_per_atom_in_ranges_from_the_fermi_level": {"−1.5 to 0 eV": 0.96, "−0.3 to 0 eV": 0.76, "0 to 0.3 eV": 0.89, "0 to 1.5 eV": 0.76}, "shares_at_the_fermi_level_percent": {"Zr 4d": 81, "Al 3p": 12, "the rest": 7}, "states_at_the_fermi_level_per_eV_per_atom_of_its_element": {"Zr 4d": 1.0, "Al 3p": 0.29}}, "ground_state": {"method": "r²SCAN", "program": "our DFT code", "energy_above_hull_meV_per_atom": 63, "magnetic_order": "none"}, "notes_on_the_results": {"notes": ["Within 1.5 eV of the Fermi level the density of states, per eV and atom and averaged over about 0.1 eV, is highest (1.31) at −1.25 eV. It stays above half of that from −1.93 to +0.83 eV, which reaches beyond those 1.5 eV. Within 1.5 eV of the Fermi level it is lowest (0.59) at +0.95 eV.", "The remaining notes are on the crystal's structure and ground state.", "Another structure of this formula, one from the Materials Project in space group P6_3/mmc, lies 52 meV per atom below the crystal."]}, "run_times": {"this_property": ["Our DFT code, r²SCAN single point with density of states (6 atoms, 648 k-points, 4,335-point k-mesh for the density of states): 22 s on 16 vCPUs (Intel Xeon)."]}}